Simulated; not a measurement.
{"formula": "Ca3Ge2P4", "space_group": "P2_1/c", "property": "point defect", "of": {"defect": "S on P's site", "site": ["P", "4e", 0.0049, 0.5592, 0.7502]}, "method": {"name": "r²SCAN supercell at one k-point, searched from several starting structures in PBEsol, corrected for its size, and set against HSE06's band edges", "program": "VASP 6.6.1, with our DFT code for the band edges and the permittivity, and pydefect 0.10.1 for the correction"}, "notes": ["Only the nearest neighbours are listed, so longer bonds may be left out."], "caution": "Some of these results are doubtful; see the notes after them.", "values": {"host_band_gap_eV": 1.38, "stable_charges": [1, -1], "further_charges_may_be_stable": true, "transition_levels": [{"charges": "+1/-1", "above_valence_band_eV": 1.25, "below_conduction_band_eV": 0.13}], "formation_energy_with_fermi_level_at_valence_band_top_eV": {"+1": 0.19, "-1": 2.69}, "formation_energy_with_fermi_level_in_mid_gap_eV": 0.88, "growth_for_these_energies": {"favours_the_defect": "most", "chemical_potentials_from_elements_at_0_K_eV": {"S": -2.23, "P": -0.11}, "in_equilibrium_with": ["elemental Ge", "solid CaP₃ from the Materials Project", "solid CaS from the Materials Project"]}}, "structure": {"cell": {"a": 7.127, "b": 17.474, "c": 7.056, "beta": 111.73}, "sites": [["Ca", "4e", 0.2157, 0.1831, 0.0117], ["Ca", "4e", 0.2571, 0.0607, 0.5115], ["Ca", "4e", 0.2622, 0.5596, 0.5043], ["Ge", "4e", 0.2092, 0.6259, 0.0303], ["Ge", "4e", 0.3187, 0.742, 0.9158], ["P", "4e", 0.0049, 0.5592, 0.7502], ["P", "4e", 0.0367, 0.6852, 0.224], ["P", "4e", 0.4905, 0.1974, 0.7731], ["P", "4e", 0.4998, 0.5661, 0.2448]], "relaxed_in": "r²SCAN", "starting_structure": "a measured one from the Crystallography Open Database"}, "ground_state": {"method": "r²SCAN", "program": "our DFT code", "energy_above_hull_meV_per_atom": 0, "magnetic_order": "none"}, "notes_on_the_results": {"notes": ["Charges from +1 to −1 were calculated, in a supercell of 108 atoms whose images lie 11.7 Å apart. There, at one mean-value k-point, away from Γ, VASP relaxed twelve defect structures with PBEsol, and then, with r²SCAN, the best at each charge that the defect held. A relaxation stops, often at its first step in the second functional, once it is predicted to gain under 4 meV more in the first or 8 meV in the second, and that gain is counted. One that runs out of steps may have up to 50 meV left. The size correction (after Kumagai and Oba) uses a static permittivity of 15.0 to 16.5 by axis. Of three sites it is on the one that is lowest at a charge of +1, by 0.57 and 0.67 eV in PBEsol. Its other charges were started only there, and on another site its levels may differ. Of the four sites that P has, only three were calculated.", "Aligned by the mean electrostatic potential, HSE06's valence-band top lies 0.22 eV below r²SCAN's, and its conduction-band bottom 0.15 eV above r²SCAN's, whose gap is 1.00 eV with the supercell's settings. Unless it is said below, a deep level stays put while those edges move, so its depth changes by that edge's shift.", "The level (+1/−1) takes more than one electron at once, but there the charge 0 lies 0.02 eV higher with its electron self-trapped (and its self-interaction taken out), so near that a negative U isn't shown.", "At a charge of +1, it has 1 Ge at 2.35 Å, where P had 1 Ge at 2.29 Å. At a charge of −1, it has 5 Ca at 2.69 to 3.07 Å and 1 Ge at 2.86 Å, where P had 1 Ge at 2.29 Å and 4 Ca at 2.90 to 2.95 Å, and lies 0.5 Å off the site.", "These further numbers aren't settled. The distortion that traps the electron costs 0.51 eV, so that its light would peak at 0.76 eV.", "With the Fermi level at the valence-band top, the formation energy is 1.46 eV at a charge of 0. By these runs that charge is never stable.", "The remaining notes are on the crystal's structure and ground state.", "At its size, the gap in r²SCAN is typically 20 to 40% too narrow, by our tests, and can be under half the real one."], "on_the_method": {"known_error": "Twenty donors' levels were 0.15 eV from measured ones on average, but the seven deeper than 0.1 eV were 0.4 off and the worst 1.4; formation energies were 0.5 eV off for Schottky and Frenkel pairs, nearly all in halides, and a like calculation of neutral oxygen vacancies was 0.8 eV off."}}, "run_times": {"this_property": ["Our DFT code, r²SCAN single point (36 atoms, 12 k-points): 24 s on 4 vCPUs (AMD EPYC).", "Our DFT code, HSE06 single point (36 atoms, 12 k-points): 3.9 min on 32 vCPUs (AMD EPYC).", "Our DFT code, r²SCAN single point with band energies (36 atoms, 24 k-points, bands at 4 k-points): 21 s on 16 vCPUs (AMD EPYC).", "Our DFT code, r²SCAN DFPT Γ-point phonons, permittivity and Born charges with their ground state (36 atoms, 30 k-points, further k-points of its own for the field's response): 10 min on 16 vCPUs (AMD EPYC).", "pydefect, finite-size charge corrections, 24 runs: 2 to 6 s each on 4 vCPUs (AMD EPYC), summing to 80 s.", "Its runs, timed or not, include those on the perfect crystal, and any on an element, but not those behind its hull of competing phases."]}}